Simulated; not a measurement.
{"material": "amorphous SiO₂/largely crystalline HfO₂ with an oxide layer of 50% Ge and 50% Tl", "family": "dipole layers between amorphous silica and largely crystalline hafnia", "design": {"dopant": "Tl", "codopant": "Ge", "share": 50}, "added_cations_1e14_per_cm2": {"Ge": 3.63, "Tl": 3.63}, "method": "Learned potentials made this structure. NEP89 quenched the two films, and PET-MAD relaxed them, and then, with every mass set to 25 u, melted the middle of the stack at 5000 K, held it at 3200 K for 4.5 ps, cooled it to 1400 K in 9 ps and then to 100 K, and relaxed it. r²SCAN at 500 eV (PAW, Γ point, dipole correction) then relaxed it for up to 12 steps, towards 0.12 eV/Å. Atoms tagged 0 stayed where the potentials put them, and those tagged 2 moved as one body. The undoped stacks' and crystalline oxides' values were calculated beforehand in the DFT code, with the same PAW files. A threshold shift is the vacuum step of a blank, which is the same stack with a layer of HfO₂, less this stack's.", "check_against_measurements": "This method missed its check: for six elements, differences between mean shifts were 0.32 V off, where 0.25 was allowed and predicting no change gives 0.44. That supports a large change's direction, and not its size. The other quantities are unchecked. No measured shift was compared for Ge. No measured shift was compared for Tl.", "limits": "There is no silicon channel, gate metal or fixed charge, and the layer was put at the interface by hand. The potentials have no explicit long-range electrostatics. PET-MAD's energies favour large dipoles more than r²SCAN's do, so it probably exaggerates differences between layers. The slab's free faces can set its gap. The melt's height is fixed by an assumed volume for each oxide, which the added thickness mostly repeats.", "note": "This is one small glass. Its step scatters from glass to glass by 0.6 to 1.2 V, depending on the layer, so only the mean of many is a prediction. A state's shares are as the DFT code divides it among the atoms, and another division would give other shares.", "zero_of_the_shifts": "The blank only adds HfO₂ to HfO₂, which should shift nothing, yet its vacuum step lies 0.26 ± 0.05 V from that of the stack with no layer, for an unknown cause. So the zero of these shifts is unsure by about that much, and those from the blank were mostly more negative than the measured ones.", "threshold_shift_of_all_cells_V": {"mean": -0.809, "standard_error": 0.084, "cells": 128, "mean_from_the_stack_with_no_layer": -0.544}, "r2SCAN": {"vacuum_step_hafnia_less_silica_eV": -1.937, "slab_gap_eV": 3.403, "highest_filled_state_shares": {"O": 0.6, "Si": 0.03, "Hf": 0.02, "Ge": 0.0, "Tl": 0.35}, "lowest_empty_state_shares": {"O": 0.39, "Si": 0.01, "Hf": 0.2, "Ge": 0.04, "Tl": 0.37}, "threshold_shift_V": 0.393, "largest_force_left_eV_per_angstrom": 0.517, "dopants": {"Ge": {"effective_coordination_number": 4.85, "oxygen_bond_angstrom": 1.83, "share_of_its_oxygens_on_Si": 0.42, "share_of_its_oxygens_on_Hf": 0.63}, "Tl": {"effective_coordination_number": 4.88, "oxygen_bond_angstrom": 2.764, "share_of_its_oxygens_on_Si": 0.6, "share_of_its_oxygens_on_Hf": 0.55}}, "Si_O_Si_bridges": 41, "oxygens_on_one_Si": 14, "O_O_bonds": 0}, "structure_from_the_learned_potentials": {"cell_angstrom": [10.5, 10.5, 29.0], "elements": "O Si Si Si O O O Si O O O O O O O Si O O Si Si O O Si O O Si O O Si O Si O Si O Si O O O Si O O O O O Si Si O O O Si O O O O Si O O Si O O O O O Si O Si O Si Si Si O O O O O Hf O Hf O O Hf Hf Hf Hf Hf O O O Hf O O O O Hf O Hf O O O O O O O O O O O O O Hf O Hf Hf O Hf Hf O O O O Hf Hf O O O Hf O O Hf O Hf Hf Hf O O O Hf O O O O Hf O O Ge Tl O Tl O Ge Tl O Ge O Ge O O O Tl O O O", "tags": "111010100110101011000100100011101000011111101111011010101000010100111010111121111111212121222221221212221222122122211111211122211122221122122121111111111111111111", "positions_angstrom": [[1.034, 8.327, 13.012], [5.854, 8.457, 10.004], [1.719, 7.361, 11.898], [6.634, 8.382, 7.371], [5.619, 9.952, 14.331], [3.826, 2.789, 8.686], [3.553, 10.401, 12.028], [9.465, 2.589, 8.139], [0.504, 2.255, 7.675], [7.752, 6.146, 13.319], [0.951, 7.609, 10.488], [0.215, 10.23, 7.633], [6.008, 6.869, 10.163], [9.564, 5.928, 5.952], [4.274, 8.894, 9.76], [0.152, 10.073, 5.997], [0.605, 2.858, 11.782], [4.726, 4.561, 10.627], [8.408, 1.641, 5.702], [4.251, 2.934, 7.146], [5.741, 6.997, 7.373], [5.805, 9.006, 11.559], [5.97, 5.375, 7.294], [7.142, 5.053, 6.23], [7.298, 4.844, 11.186], [5.689, 0.572, 5.964], [8.088, 7.968, 6.828], [10.138, 7.206, 8.262], [10.482, 1.708, 10.799], [10.423, 5.21, 9.893], [6.102, 5.273, 10.203], [8.391, 1.663, 7.337], [3.564, 3.501, 10.131], [6.766, 9.087, 8.813], [2.854, 0.858, 6.01], [1.548, 0.157, 5.338], [4.211, 0.313, 5.294], [1.114, 0.946, 9.878], [10.194, 6.799, 9.82], [6.195, 1.629, 15.606], [2.172, 4.241, 10.168], [9.157, 9.354, 13.623], [3.639, 2.326, 11.207], [4.683, 4.481, 6.847], [10.406, 8.441, 14.169], [4.14, 9.088, 11.394], [3.597, 5.656, 18.931], [9.398, 2.318, 9.739], [3.076, 2.492, 6.085], [3.726, 1.43, 12.511], [9.732, 4.964, 12.386], [6.43, 4.784, 8.73], [8.872, 7.002, 10.817], [9.149, 4.119, 7.742], [8.442, 5.798, 11.888], [2.651, 0.53, 7.62], [3.281, 7.82, 11.921], [9.586, 7.378, 6.729], [9.504, 0.503, 5.304], [8.792, 3.213, 5.303], [6.974, 1.133, 5.113], [10.068, 2.4, 18.365], [6.045, 9.573, 6.458], [6.206, 0.906, 14.128], [5.433, 1.809, 7.001], [8.686, 4.574, 6.249], [9.739, 0.669, 11.782], [9.172, 0.454, 13.277], [6.588, 3.021, 16.327], [1.196, 0.878, 8.254], [7.681, 1.02, 13.447], [10.424, 8.464, 5.831], [8.651, 5.1, 19.505], [2.532, 1.639, 13.536], [1.156, 5.138, 19.593], [8.956, 5.311, 14.862], [10.178, 1.327, 22.071], [3.052, 3.972, 19.815], [3.295, 8.083, 18.257], [1.45, 7.995, 20.224], [1.317, 2.722, 14.678], [10.128, 3.82, 19.826], [10.294, 9.19, 19.662], [6.622, 9.341, 19.801], [6.678, 5.106, 23.46], [4.963, 7.865, 20.158], [4.93, 9.058, 23.824], [4.927, 3.143, 20.125], [4.93, 7.69, 22.354], [7.332, 2.649, 17.862], [3.174, 3.855, 21.874], [6.678, 6.574, 22.065], [10.182, 3.855, 21.877], [10.178, 5.104, 23.463], [3.176, 1.326, 22.069], [3.522, 4.647, 16.767], [4.925, 3.808, 23.825], [1.431, 9.054, 23.826], [10.2, 7.582, 18.36], [10.177, 6.574, 22.07], [8.352, 2.687, 20.28], [1.43, 3.808, 23.837], [1.427, 0.997, 23.886], [8.428, 1.001, 23.885], [5.077, 10.467, 19.959], [8.424, 6.252, 23.883], [6.685, 3.853, 21.877], [4.929, 0.999, 23.878], [6.305, 5.716, 18.99], [4.929, 2.44, 22.353], [6.686, 9.103, 21.871], [1.561, 1.362, 18.472], [1.428, 7.689, 22.351], [1.427, 6.251, 23.884], [8.429, 7.691, 22.352], [1.622, 6.775, 18.488], [2.872, 3.89, 15.093], [10.4, 4.013, 14.922], [1.408, 10.494, 20.038], [6.516, 8.101, 18.162], [10.178, 10.351, 23.457], [3.29, 9.52, 19.73], [1.452, 2.646, 20.238], [9.998, 7.014, 14.673], [3.18, 6.575, 22.069], [6.68, 10.354, 23.456], [10.18, 9.104, 21.87], [3.191, 0.365, 18.223], [6.751, 3.866, 19.663], [8.425, 8.083, 20.192], [1.427, 2.442, 22.36], [8.43, 2.444, 22.358], [3.177, 10.351, 23.456], [8.433, 3.809, 23.835], [7.422, 3.917, 15.294], [5.29, 3.703, 16.952], [3.177, 5.103, 23.461], [6.682, 1.325, 22.066], [8.477, 5.986, 16.699], [4.93, 6.251, 23.887], [8.432, 9.058, 23.827], [8.187, 6.736, 18.422], [3.177, 9.103, 21.869], [2.677, 3.194, 18.022], [4.935, 6.946, 18.452], [3.003, 7.276, 14.967], [5.179, 1.78, 13.181], [5.431, 4.689, 13.53], [8.29, 0.047, 19.228], [0.778, 4.582, 11.304], [6.855, 8.1, 15.069], [8.732, 0.721, 16.495], [8.624, 1.388, 18.125], [0.2, 10.316, 17.898], [10.416, 0.274, 16.086], [10.219, 1.109, 14.358], [1.703, 5.786, 12.285], [4.728, 6.382, 16.746], [3.59, 10.299, 15.79], [1.891, 5.936, 16.764], [0.556, 9.268, 15.437], [1.239, 1.497, 16.321]]}, "structure_after_r2SCAN": {"cell_angstrom": [10.5, 10.5, 29.0], "elements": "O Si Si Si O O O Si O O O O O O O Si O O Si Si O O Si O O Si O O Si O Si O Si O Si O O O Si O O O O O Si Si O O O Si O O O O Si O O Si O O O O O Si O Si O Si Si Si O O O O O Hf O Hf O O Hf Hf Hf Hf Hf O O O Hf O O O O Hf O Hf O O O O O O O O O O O O O Hf O Hf Hf O Hf Hf O O O O Hf Hf O O O Hf O O Hf O Hf Hf Hf O O O Hf O O O O Hf O O Ge Tl O Tl O Ge Tl O Ge O Ge O O O Tl O O O", "tags": "111010100110101011000100100011101000011111101111011010101000010100111010111121111111212121222221221212221222122122211111211122211122221122122121111111111111111111", "positions_angstrom": [[1.106, 8.424, 12.913], [5.864, 8.493, 10.026], [1.779, 7.4, 11.839], [6.634, 8.382, 7.371], [5.865, 10.003, 14.696], [3.826, 2.789, 8.686], [3.697, 10.352, 12.355], [9.465, 2.589, 8.139], [0.504, 2.255, 7.675], [7.932, 6.116, 13.401], [1.04, 7.621, 10.419], [0.215, 10.23, 7.633], [5.959, 6.89, 10.136], [9.564, 5.928, 5.952], [4.31, 9.053, 9.864], [0.152, 10.073, 5.997], [0.526, 2.803, 11.788], [4.795, 4.531, 10.672], [8.408, 1.641, 5.702], [4.251, 2.934, 7.146], [5.741, 6.997, 7.373], [5.883, 8.956, 11.62], [5.97, 5.375, 7.294], [7.142, 5.053, 6.23], [7.317, 4.907, 11.219], [5.689, 0.572, 5.964], [8.088, 7.968, 6.828], [10.138, 7.206, 8.262], [10.44, 1.663, 10.808], [10.634, 5.184, 9.863], [6.126, 5.3, 10.205], [8.391, 1.663, 7.337], [3.723, 3.364, 10.198], [6.766, 9.087, 8.813], [2.854, 0.858, 6.01], [1.548, 0.157, 5.338], [4.211, 0.313, 5.294], [1.083, 0.912, 9.883], [10.295, 6.759, 9.796], [6.3, 1.822, 15.789], [2.305, 3.988, 10.445], [9.285, 9.397, 13.769], [4.127, 2.096, 11.109], [4.683, 4.481, 6.847], [10.576, 8.483, 14.159], [4.221, 9.111, 11.512], [4.017, 5.644, 19.126], [9.371, 2.284, 9.734], [3.076, 2.492, 6.085], [3.97, 1.436, 12.553], [9.789, 4.879, 12.389], [6.43, 4.784, 8.73], [8.996, 6.926, 10.831], [9.149, 4.119, 7.742], [8.529, 5.769, 11.922], [2.651, 0.53, 7.62], [3.352, 7.805, 11.916], [9.586, 7.378, 6.729], [9.504, 0.503, 5.304], [8.792, 3.213, 5.303], [6.974, 1.133, 5.113], [10.47, 2.375, 18.481], [6.045, 9.573, 6.458], [6.389, 0.953, 14.396], [5.433, 1.809, 7.001], [8.686, 4.574, 6.249], [9.71, 0.642, 11.839], [9.331, 0.5, 13.41], [6.947, 3.054, 16.588], [1.196, 0.878, 8.254], [7.877, 1.117, 13.736], [10.424, 8.464, 5.831], [9.086, 5.051, 19.337], [2.722, 1.996, 13.356], [1.555, 5.144, 19.814], [9.211, 5.315, 14.891], [10.544, 1.409, 22.207], [3.417, 3.96, 19.966], [3.677, 8.056, 18.436], [1.824, 8.041, 20.371], [1.655, 2.764, 14.78], [10.486, 3.81, 19.946], [10.665, 9.22, 19.77], [6.998, 9.369, 19.928], [7.044, 5.188, 23.595], [5.351, 7.92, 20.308], [5.295, 9.14, 23.96], [5.302, 3.146, 20.295], [5.295, 7.772, 22.49], [7.758, 2.528, 18.007], [3.539, 3.938, 22.01], [7.043, 6.656, 22.201], [10.547, 3.937, 22.013], [10.543, 5.186, 23.598], [3.541, 1.408, 22.204], [3.965, 4.654, 16.973], [5.291, 3.891, 23.96], [1.796, 9.137, 23.961], [10.604, 7.588, 18.5], [10.542, 6.656, 22.205], [8.707, 2.782, 20.421], [1.796, 3.89, 23.972], [1.793, 1.079, 24.022], [8.793, 1.083, 24.021], [5.449, 10.499, 20.05], [8.79, 6.335, 24.019], [7.05, 3.935, 22.012], [5.294, 1.081, 24.014], [6.732, 5.8, 19.205], [5.294, 2.522, 22.489], [7.051, 9.185, 22.006], [1.97, 1.357, 18.532], [1.793, 7.771, 22.487], [1.792, 6.333, 24.019], [8.794, 7.774, 22.487], [2.011, 6.756, 18.703], [3.278, 3.827, 15.332], [10.814, 4.148, 14.93], [1.782, 10.528, 20.112], [6.88, 8.141, 18.277], [10.544, 10.434, 23.593], [3.675, 9.546, 19.85], [1.816, 2.649, 20.358], [10.291, 6.992, 14.589], [3.545, 6.657, 22.205], [7.046, 10.437, 23.591], [10.546, 9.186, 22.006], [3.548, 0.286, 18.249], [7.068, 3.865, 19.657], [8.798, 8.105, 20.307], [1.793, 2.524, 22.496], [8.796, 2.526, 22.494], [3.543, 10.433, 23.591], [8.799, 3.891, 23.971], [7.802, 3.925, 15.554], [5.849, 3.825, 17.519], [3.542, 5.186, 23.596], [7.047, 1.408, 22.202], [8.798, 6.186, 16.678], [5.295, 6.333, 24.022], [8.797, 9.14, 23.963], [8.591, 6.784, 18.481], [3.543, 9.185, 22.004], [3.114, 3.156, 18.165], [5.344, 6.949, 18.619], [2.619, 6.564, 14.727], [5.37, 1.727, 13.348], [5.625, 4.472, 13.525], [8.719, 0.051, 19.378], [0.834, 4.507, 11.341], [6.868, 7.896, 15.197], [9.082, 0.698, 16.568], [9.071, 1.322, 18.209], [0.55, 10.316, 17.962], [10.754, 0.255, 16.128], [10.515, 1.116, 14.4], [1.701, 5.83, 12.261], [5.092, 6.38, 16.915], [3.772, 9.574, 15.991], [2.248, 5.776, 17.043], [0.784, 9.226, 15.448], [1.593, 1.457, 16.368]]}, "run_times": ["melt and quench of 2 cells with the learned potential PET-MAD, 64 runs (162 atoms): 2,270 to 5,699 s each on 4 vCPUs (AMD EPYC, Intel Xeon).", "r²SCAN relaxation, 128 runs (162 atoms): 89 to 699 s each on 16 vCPUs (AMD EPYC, Intel Xeon).", "HSE06 single point, 4 runs (162 atoms): 408 to 1,136 s each on 16 vCPUs (AMD EPYC, Intel Xeon)."]}